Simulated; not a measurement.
{"formula": "MnRh", "space_group": "Cmmm", "property": "Bader charges", "method": {"name": "r²SCAN, with Bader's analysis of the density", "program": "our DFT code", "known_error": "In our tests on over 100 crystals, our DFT code's and VASP's mean charges of an element differed by 0.01 e in the median, and by about 0.3 e at most, in perchlorates, where our DFT code's match a calculation with all the electrons."}, "notes": ["A Bader charge is not an oxidation state: in a salt it's usually smaller, and in an alloy it also counts how the atoms share the space.", "Our own script averages the atoms' charges, and gives any maximum of the density on a bond between two like atoms of a non-metal or metalloid to those atoms.", "Electrons between the atoms, as in an electride, count as an atom's unless the density has a maximum there.", "The remaining notes are on the crystal's structure and ground state.", "r²SCAN can give a metal moments that are too large, or that the real one lacks, and can choose the wrong order.", "r²SCAN's large moments on Mn made several metals' volumes over 5% too large in our tests."], "values": {"mean_charges_e": {"Mn": 0.72, "Rh": -0.72}, "mean_basin_volumes_Å3": {"Mn": 10.8, "Rh": 16.8}}, "structure": {"cell": {"a": 3.658, "b": 11.949, "c": 3.783}, "sites": [["Mn", "2a", 0, 0, 0], ["Mn", "4j", 0, 0.1626, 0.5], ["Rh", "2c", 0.5, 0, 0.5], ["Rh", "4i", 0, 0.3349, 0]], "relaxed_in": "r²SCAN", "starting_structure": "a calculated one from the Alexandria database"}, "ground_state": {"method": "r²SCAN", "program": "our DFT code", "energy_above_hull_meV_per_atom": 39, "magnetic_order": "ferrimagnetic"}, "notes_on_the_results": {"notes": ["The remaining notes are on the crystal's structure and ground state.", "The crystal lies 39 meV per atom above another structure of this formula, a measured one (COD 1522186) in space group Pm-3m."]}, "run_times": {"this_property": ["Our DFT code, r²SCAN single point with Bader charges (6 atoms, 1,080 k-points, spin-polarised): 2.1 min on 4 vCPUs (Intel Xeon)."]}}